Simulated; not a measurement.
{"guest": "Sc", "face": "Ir(211)", "about": "Sc in place of Ir, from the face inwards. That bears on whether it gathers at the face of a growing film of Ir, or is buried in it. The face was cut from the crystal with a = 3.86 Å. It has (111) terraces three atoms wide, between (100) steps.", "method": "Plane-wave PAW DFT in VASP 6.6.1, with its usual datasets at 450 eV. rev-vdW-DF2 made the structures, from the proposals of the learned potential PET-MAD. RPBE, BEEF-vdW and r²SCAN+rVV10 are single points on those, with all lengths scaled to each one's own lattice. The face is an ideal one, in a small cell with no other defect, and energies are electronic unless they say otherwise. The slab is Ir56, 10.1 Å thick with its lowest 16 atoms held, in a cell of 0.73 nm² by 23.7 Å. Its k-mesh is 3×3 for structures and 4×4 shifted for energies, which are extrapolated from a Gaussian smearing of 0.2 eV, and have a dipole correction. The slab's runs have no spin, and each state was tested for a magnet from one start in rev-vdW-DF2. Against rev-vdW-DF2's, lengths are +0.7% in RPBE, +0.6% in BEEF-vdW, -0.4% in r²SCAN+rVV10. The guest is counted from solid Sc, and the atom that it replaces from solid Ir.", "search": "One Ir atom was replaced in each of 4 of its planes. At each site, PET-MAD relaxed 32 starts up to 1.5 Å off the site, and DFT the lowest one or two that stayed within 2.4 Å of it and left the other atoms on theirs. Any structure in which whole planes of the film had slid was set aside, even if lower, since these values are for the unfaulted film. The guest may be lower between the atoms, on top of the face, or where a neighbour has filled the site, none of which is sought here, and nor is any barrier.", "known_errors": ["Our check against measurements, mostly quoted ones, had only lone atoms in pure metals, with no halogen and only two on a lattice site. It added the interstitials' zero-point energies. For the deepest H's energy against the enthalpy of solution in the bulk, in 14 cases (H), rev-vdW-DF2 was off by a mean 0.11 eV (24% of their mean size), and by 21% in the changes between them, which met our mark. The first figure is 42% in RPBE, 52% in BEEF-vdW and 23% in r²SCAN+rVV10. For the face's state against the deepest, beside the enthalpy of segregation, in 15 cases (C, S, Si and H), rev-vdW-DF2 was off by a mean 0.29 eV (23% of their mean size), and by 56% in the changes between them, which missed our mark. The first figure is 25% in RPBE, 25% in BEEF-vdW and 30% in r²SCAN+rVV10. Those on a lattice site were off by 0.70 eV (50%) and 0.75 eV (79%), against measurements that we had marked beforehand as weak.", "In random samples, the differences between a case's states and tops moved by a mean 0.01 eV (1% of their mean size) and at most 0.10 eV, in 174 cases, with two more k-points each way in rev-vdW-DF2. Lone atoms' formation energies then moved by a mean 0.01 eV (1% of their mean size) and at most 0.14 eV, in 171 cases. The Bader charges' grid wasn't tested.", "Our DFT code, a second code with its own datasets, differed on the energies between states and tops by a mean 0.02 eV (1% of their mean size) and at most 0.14 eV, in 122 cases, and in r²SCAN+rVV10 by a mean 0.02 eV (1% of their mean size) and at most 0.15 eV, in 122 cases. It didn't repeat the formation energies.", "On lattice sites, a larger slab moved those differences in rev-vdW-DF2 by a mean 0.11 eV (13% of their mean size) and at most 0.53 eV, in 18 cases, and the formation energies by a mean 0.09 eV (5% of their mean size) and at most 0.59 eV, in 20 cases.", "Between the atoms, a larger slab moved those differences in rev-vdW-DF2 by a mean 0.08 eV (4% of their mean size) and at most 0.37 eV, in 9 cases, and the formation energies by a mean 0.05 eV (4% of their mean size) and at most 0.20 eV, in 9 cases.", "With three times the starts, on the same potential, 1 of 119 states and 1 of 15 tops were new or over 0.05 eV lower."], "sites": [{"site_under_the_outermost_atoms_Å": 0.0, "the_guest_lies": "in the site", "formation_energy_eV": {"rev-vdW-DF2": -3.24, "RPBE": -2.9, "BEEF-vdW": -3.01, "r²SCAN+rVV10": -3.4, "range": "0.50 eV, 16% of their mean size", "signs": "agree"}, "energy_over_that_at_4.6_Å_eV": {"rev-vdW-DF2": -1.25, "RPBE": -1.12, "BEEF-vdW": -1.08, "r²SCAN+rVV10": -1.31, "range": "0.23 eV, 19% of their mean size", "signs": "agree"}, "in_rev-vdW-DF2": {"move_off_the_site_Å": 0.33, "height_over_the_clean_face's_outermost_atoms_Å": 0.27, "nearest_neighbours_Å": {"Ir": [2.72, 2.8, 2.8, 2.84, 2.84, 2.9, 2.9]}, "bader_charge_e": 1.49, "largest_move_of_a_film_atom_Å": 0.09, "it_and_its_neighbours_Å": "Sc 0.00 0.00 0.27; Ir 1.66 -1.35 -1.41; Ir -0.92 -0.98 -2.19; Ir 0.78 1.10 -2.19; Ir -1.95 -2.04 0.01; Ir 1.61 2.32 0.01; Ir -2.69 0.44 -0.72; Ir -0.97 2.55 -0.72"}}, {"site_under_the_outermost_atoms_Å": 0.7, "the_guest_lies": "in the site", "formation_energy_eV": {"rev-vdW-DF2": -3.04, "RPBE": -2.78, "BEEF-vdW": -2.9, "r²SCAN+rVV10": -3.24, "range": "0.46 eV, 15% of their mean size", "signs": "agree"}, "energy_over_that_at_4.6_Å_eV": {"rev-vdW-DF2": -1.06, "RPBE": -1.0, "BEEF-vdW": -0.96, "r²SCAN+rVV10": -1.15, "range": "0.19 eV, 18% of their mean size", "signs": "agree"}, "in_rev-vdW-DF2": {"move_off_the_site_Å": 0.4, "height_over_the_clean_face's_outermost_atoms_Å": -0.32, "nearest_neighbours_Å": {"Ir": [2.68, 2.68, 2.77, 2.77, 2.82, 2.82, 2.98, 2.98, 3.03]}, "bader_charge_e": 1.54, "largest_move_of_a_film_atom_Å": 0.07, "it_and_its_neighbours_Å": "Sc 0.00 0.00 -0.32; Ir 2.63 -0.39 0.02; Ir 0.91 -2.50 0.02; Ir -0.78 2.41 -1.43; Ir -2.52 0.28 -1.43; Ir 1.88 2.06 -0.70; Ir -1.65 -2.26 -0.70; Ir 0.93 0.98 -2.97; Ir -0.77 -1.11 -2.97; Ir 1.83 -1.49 -2.22"}}, {"site_under_the_outermost_atoms_Å": 2.2, "the_guest_lies": "in the site", "formation_energy_eV": {"rev-vdW-DF2": -2.57, "RPBE": -2.36, "BEEF-vdW": -2.53, "r²SCAN+rVV10": -2.73, "range": "0.37 eV, 15% of their mean size", "signs": "agree"}, "energy_over_that_at_4.6_Å_eV": {"rev-vdW-DF2": -0.59, "RPBE": -0.58, "BEEF-vdW": -0.59, "r²SCAN+rVV10": -0.64, "range": "0.06 eV, 10% of their mean size", "signs": "agree"}, "in_rev-vdW-DF2": {"move_off_the_site_Å": 0.05, "height_over_the_clean_face's_outermost_atoms_Å": -2.2, "nearest_neighbours_Å": {"Ir": [2.61, 2.61, 2.7, 2.73, 2.75, 2.75, 2.76, 2.76, 2.77, 2.77, 2.8, 2.8]}, "bader_charge_e": 1.47, "largest_move_of_a_film_atom_Å": 0.05, "it_and_its_neighbours_Å": "Sc 0.00 0.00 -2.20; Ir -0.90 -1.03 0.02; Ir 0.83 1.09 0.02; Ir -1.73 1.41 -0.67; Ir 1.74 -1.42 -3.77; Ir 1.76 2.11 -2.23; Ir -1.72 -2.14 -2.23; Ir -0.88 2.48 -3.02; Ir -2.61 0.36 -3.02; Ir -0.87 -1.07 -4.60; Ir 0.88 1.07 -4.60; Ir 2.64 -0.36 -1.35; Ir 0.88 -2.51 -1.35"}}, {"site_under_the_outermost_atoms_Å": 4.6, "the_guest_lies": "in the site", "formation_energy_eV": {"rev-vdW-DF2": -1.98, "RPBE": -1.78, "BEEF-vdW": -1.93, "r²SCAN+rVV10": -2.09, "range": "0.31 eV, 16% of their mean size", "signs": "agree"}, "in_rev-vdW-DF2": {"move_off_the_site_Å": 0.02, "height_over_the_clean_face's_outermost_atoms_Å": -4.58, "nearest_neighbours_Å": {"Ir": [2.73, 2.73, 2.73, 2.73, 2.73, 2.73, 2.73, 2.74, 2.75, 2.75, 2.76, 2.76]}, "bader_charge_e": 1.45, "largest_move_of_a_film_atom_Å": 0.06, "it_and_its_neighbours_Å": "Sc 0.00 0.00 -4.58; Ir 0.88 1.04 -6.94; Ir -0.84 -1.07 -6.94; Ir 0.89 1.03 -2.21; Ir -1.73 1.42 -3.01; Ir -0.83 -1.08 -2.21; Ir -2.60 0.35 -5.36; Ir -0.86 2.47 -5.36; Ir 1.74 -1.42 -6.14; Ir 0.87 -2.48 -3.76; Ir 2.60 -0.36 -3.76; Ir -1.73 -2.14 -4.58; Ir 1.75 2.13 -4.58"}}], "doubts": ["Some of these results are doubtful; see the notes after them."], "notes_on_the_results": {"doubts": ["The state at 0.0 Å may be a magnet, as its test with spin gave no usable energy."]}, "run_times": ["rev-vdW-DF2 single points on a crystal at several volumes in VASP, 2 runs (1 to 2 atoms): 359 to 442 s each on 16 vCPUs (AMD EPYC).", "RPBE single points on a crystal at several volumes in VASP, 2 runs (1 to 2 atoms): 35 to 56 s each on 16 vCPUs (AMD EPYC).", "BEEF-vdW single points on a crystal at several volumes in VASP, 2 runs (1 to 2 atoms): 226 to 589 s each on 16 vCPUs (AMD EPYC, Intel Xeon).", "r²SCAN+rVV10 single points on a crystal at several volumes in VASP, 2 runs (1 to 2 atoms): 80 to 231 s each on 16 vCPUs (AMD EPYC).", "a search with the learned potential PET-MAD, 5 runs (56 atoms): 45 to 65 s each on 16 vCPUs (AMD EPYC).", "rev-vdW-DF2 relaxation of a slab in VASP, with the learned potential PET-MAD choosing the steps, 6 runs (56 atoms): 689 to 1,181 s each on 16 vCPUs (AMD EPYC, Intel Xeon).", "rev-vdW-DF2 single point on a slab in VASP, with Bader's charges by critic2, 5 runs (56 atoms): 469 to 920 s each on 16 vCPUs (AMD EPYC, Intel Xeon).", "RPBE, BEEF-vdW and r²SCAN+rVV10 single points on a slab in VASP, 5 runs (56 atoms): 2,394 to 2,937 s each on 16 vCPUs (AMD EPYC, Intel Xeon).", "rev-vdW-DF2 test for spin in VASP, 5 runs (56 atoms): 1,248 to 4,755 s each on 16 vCPUs (AMD EPYC)."]}